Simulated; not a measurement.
{"formula": "Zr2Ni2InSb", "space_group": "Pm", "property": "electric field gradients and quadrupole couplings", "method": {"name": "r²SCAN", "program": "our DFT code", "known_error": "In our tests on 74 crystals, 83 quadrupole couplings of various elements lay typically 10% from the measured ones, and within 25% four times in five, though small ones can be far off."}, "notes": ["The gradients are for atoms at rest. Vzz is the tensor's principal value of largest size. A coupling is the size of eQVzz/h, for the isotope's tabulated quadrupole moment Q (Stone, IAEA, INDC(NDS)-0833, 2021). A site's number counts its element's sites in the structure's order.", "Spin–orbit coupling is left out, which can move the gradients at and beside In and Sb. In our tests it moved some heavy elements' by next to nothing, and Bi's in Bi₂Se₃ by over half.", "The remaining notes are on the crystal's structure and ground state.", "In an intermetallic compound, boride, carbide or silicide of a transition metal, the gap in r²SCAN can be too wide as well as too narrow."], "caution": "Some of these results are doubtful; see the notes after them.", "values": {"sites": {"Zr1": {"Vzz_1e21_V_per_m2": 1.79, "asymmetry": 0.51, "isotope": "91Zr", "quadrupole_coupling_size_MHz": 7.6, "highest_NQR_line_MHz": 2.18}, "Zr2": {"Vzz_1e21_V_per_m2": -1.49, "asymmetry": 0.53, "isotope": "91Zr", "quadrupole_coupling_size_MHz": 6.34, "highest_NQR_line_MHz": 1.81}, "Zr3": {"Vzz_1e21_V_per_m2": 2.65, "asymmetry": 0.85, "isotope": "91Zr", "quadrupole_coupling_size_MHz": 11.3, "highest_NQR_line_MHz": 3.06}, "Zr4": {"Vzz_1e21_V_per_m2": -3.92, "asymmetry": 0.09, "isotope": "91Zr", "quadrupole_coupling_size_MHz": 16.7, "highest_NQR_line_MHz": 4.99}, "Zr5": {"Vzz_1e21_V_per_m2": 3.72, "asymmetry": 0.08, "isotope": "91Zr", "quadrupole_coupling_size_MHz": 15.8, "highest_NQR_line_MHz": 4.74}, "Zr6": {"Vzz_1e21_V_per_m2": -2.08, "asymmetry": 0.77, "isotope": "91Zr", "quadrupole_coupling_size_MHz": 8.85, "highest_NQR_line_MHz": 2.43}, "Zr7": {"Vzz_1e21_V_per_m2": 2.09, "asymmetry": 0.53, "isotope": "91Zr", "quadrupole_coupling_size_MHz": 8.9, "highest_NQR_line_MHz": 2.54}, "Zr8": {"Vzz_1e21_V_per_m2": 2.19, "asymmetry": 0.21, "isotope": "91Zr", "quadrupole_coupling_size_MHz": 9.32, "highest_NQR_line_MHz": 2.77}, "Ni1": {"Vzz_1e21_V_per_m2": 2.53, "asymmetry": 0.8, "isotope": "61Ni", "quadrupole_coupling_size_MHz": 9.92, "highest_NQR_line_MHz": 5.46}, "Ni2": {"Vzz_1e21_V_per_m2": -2.33, "asymmetry": 0.83, "isotope": "61Ni", "quadrupole_coupling_size_MHz": 9.13, "highest_NQR_line_MHz": 5.06}, "Ni3": {"Vzz_1e21_V_per_m2": -2.62, "asymmetry": 0.06, "isotope": "61Ni", "quadrupole_coupling_size_MHz": 10.2, "highest_NQR_line_MHz": 5.13}, "Ni4": {"Vzz_1e21_V_per_m2": 2.38, "asymmetry": 0.06, "isotope": "61Ni", "quadrupole_coupling_size_MHz": 9.33, "highest_NQR_line_MHz": 4.67}, "Ni5": {"Vzz_1e21_V_per_m2": 2.7, "asymmetry": 0.11, "isotope": "61Ni", "quadrupole_coupling_size_MHz": 10.6, "highest_NQR_line_MHz": 5.29}, "Ni6": {"Vzz_1e21_V_per_m2": 2.33, "asymmetry": 0.52, "isotope": "61Ni", "quadrupole_coupling_size_MHz": 9.13, "highest_NQR_line_MHz": 4.77}, "Ni7": {"Vzz_1e21_V_per_m2": 0.47, "asymmetry": 0.9, "isotope": "61Ni", "quadrupole_coupling_size_MHz": 1.84, "highest_NQR_line_MHz": 1.04}, "Ni8": {"Vzz_1e21_V_per_m2": -2.66, "asymmetry": 0.58, "isotope": "61Ni", "quadrupole_coupling_size_MHz": 10.4, "highest_NQR_line_MHz": 5.5}, "In1": {"Vzz_1e21_V_per_m2": 2.87, "asymmetry": 0.29, "isotope": "115In", "quadrupole_coupling_size_MHz": 53.5, "highest_NQR_line_MHz": 8.86}, "In2": {"Vzz_1e21_V_per_m2": 3.83, "asymmetry": 0.49, "isotope": "115In", "quadrupole_coupling_size_MHz": 71.6, "highest_NQR_line_MHz": 11.7}, "In3": {"Vzz_1e21_V_per_m2": -0.97, "asymmetry": 0.28, "isotope": "115In", "quadrupole_coupling_size_MHz": 18.1, "highest_NQR_line_MHz": 3.0}, "In4": {"Vzz_1e21_V_per_m2": -0.71, "asymmetry": 0.97, "isotope": "115In", "quadrupole_coupling_size_MHz": 13.3, "highest_NQR_line_MHz": 2.03}, "Sb1": {"Vzz_1e21_V_per_m2": -5.61, "asymmetry": 0.75, "Vzz_axis": "towards a neighbouring Ni", "isotope": "121Sb", "quadrupole_coupling_size_MHz": 73.7, "highest_NQR_line_MHz": 20.3}, "Sb2": {"Vzz_1e21_V_per_m2": 5.65, "asymmetry": 0.8, "Vzz_axis": "along a (towards a neighbouring Ni)", "isotope": "121Sb", "quadrupole_coupling_size_MHz": 74.2, "highest_NQR_line_MHz": 20.3}, "Sb3": {"Vzz_1e21_V_per_m2": 4.41, "asymmetry": 0.13, "Vzz_axis": "along c (towards a neighbouring Ni)", "isotope": "121Sb", "quadrupole_coupling_size_MHz": 57.9, "highest_NQR_line_MHz": 17.3}, "Sb4": {"Vzz_1e21_V_per_m2": -4.51, "asymmetry": 0.39, "Vzz_axis": "at 13° to its shortest bond (to Ni)", "isotope": "121Sb", "quadrupole_coupling_size_MHz": 59.2, "highest_NQR_line_MHz": 17.3}}}, "structure": {"cell": {"a": 10.586, "b": 4.327, "c": 10.586, "beta": 109.49}, "sites": [["Zr", "1a", 0, 0, 0], ["Zr", "1a", 0.2359, 0, 0.7529], ["Zr", "1a", 0.4903, 0, 0.4993], ["Zr", "1a", 0.7424, 0, 0.2448], ["Zr", "1b", 0.1195, 0.5, 0.3766], ["Zr", "1b", 0.3633, 0.5, 0.1222], ["Zr", "1b", 0.6144, 0.5, 0.8781], ["Zr", "1b", 0.8707, 0.5, 0.6198], ["Ni", "1a", 0.2496, 0, 0.5067], ["Ni", "1a", 0.4988, 0, 0.257], ["Ni", "1a", 0.7463, 0, 0.9983], ["Ni", "1a", 0.9857, 0, 0.7461], ["Ni", "1b", 0.1152, 0.5, 0.1258], ["Ni", "1b", 0.3673, 0.5, 0.872], ["Ni", "1b", 0.6157, 0.5, 0.6239], ["Ni", "1b", 0.8617, 0.5, 0.3655], ["In", "1a", 0.2433, 0, 0.2517], ["In", "1a", 0.49, 0, 0.0003], ["In", "1a", 0.9923, 0, 0.4958], ["In", "1b", 0.1145, 0.5, 0.8731], ["Sb", "1a", 0.744, 0, 0.7498], ["Sb", "1b", 0.366, 0.5, 0.6285], ["Sb", "1b", 0.6173, 0.5, 0.3726], ["Sb", "1b", 0.8713, 0.5, 0.1226]], "relaxed_in": "r²SCAN", "starting_structure": "a calculated one from the Open Quantum Materials Database"}, "ground_state": {"method": "r²SCAN", "program": "our DFT code", "energy_above_hull_meV_per_atom": 18, "magnetic_order": "none"}, "notes_on_the_results": {"notes": ["By Löwdin's projections, Sb1's p orbital along the axis of Vzz holds 1.28 electrons, and the two across it 1.26 each on average; Sb2's p orbital along the axis of Vzz holds 1.24 electrons, and the two across it 1.27 each on average; Sb4's p orbital along the axis of Vzz holds 1.28 electrons, and the two across it 1.26 each on average. These counts move charge from anions to cations, so they compare only between sites with like neighbours, and to about 0.03 electron. In our tests an imbalance of under 0.2 electron followed the gradient poorly.", "The gradient at Ni1, Ni2, Ni3, Ni4, Ni5, Ni6, Ni7 and Ni8 is less sure than the known error says. In our repeats of gradients over 0.3 × 10²¹ V/m² that passed our other checks, our DFT code's and VASP's sizes differed by over a quarter at 17 of 48 sites of Ni and 12 of 44 of Ir, against 4% of all others.", "Where the asymmetry is near 1, Vzz's sign and axis say little.", "The remaining notes are on the crystal's structure and ground state.", "The crystal lies 18 meV per atom above another structure of this formula, one from OQMD in space group I-42d.", "The ground state's band edges weren't searched for again with spin–orbit coupling, so its gap with that may be too wide."]}, "run_times": {"this_property": ["Our DFT code, r²SCAN single point with electric field gradients (24 atoms, 84 k-points): 46 s on 16 vCPUs (AMD EPYC).", "Our DFT code, r²SCAN single point (24 atoms, 84 k-points): 54 s on 16 vCPUs (AMD EPYC).", "Together these used 27 vCPU-minutes."]}}